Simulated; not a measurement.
{"formula": "Co2RhIr2", "space_group": "Cmmm", "property": "Mössbauer parameters", "of": {"nucleus": "193Ir"}, "method": {"name": "r²SCAN", "program": "dft", "known_error": "These runs use the DFT code's usual PAW data, as the ground state did."}, "notes": ["The hyperfine field rests on the calculated magnetic order, leaves out its orbital and dipolar parts, which can be as large, and isn't given as a value. It has hardly been tested at this nucleus, and may be several times off.", "Spin–orbit coupling is left out, which can move the gradients at and beside Ir. In our tests it moved some heavy elements' by next to nothing, and Bi's in Bi₂Se₃ by over half.", "The gradients are those of the magnetic state, whose order, uneven filling of the orbitals or slight distortion can give a site a gradient or an asymmetry that the structure's symmetry forbids.", "The line was fitted to shifts from −2.26 to +0.26 mm/s, so one outside that range may be further off.", "The remaining notes are on the crystal's structure and ground state.", "r²SCAN puts the magnetic metals Cr, Fe and Co too low in energy beside many of their compounds, so one that has been made can seem unstable, most of all where that element is among its competing phases.", "r²SCAN can give a metal moments that are too large, or that the real one lacks, and can choose the wrong order."], "structure": {"cell": {"a": 3.965, "b": 12.304, "c": 2.649}, "sites": [["Co", "4i", 0, 0.2029, 0], ["Rh", "2a", 0, 0, 0], ["Ir", "4j", 0, 0.3882, 0.5]], "relaxed_in": "r²SCAN", "starting_structure": "a calculated one from the Alexandria database"}, "values": {"sites": {"Ir": {"isomer_shift_mm_per_s": 0.36, "quadrupole_splitting_mm_per_s": -1.14, "Vzz_1e21_V_per_m2": -6.87, "asymmetry": 0.69, "Vzz_axis": "along c (towards a neighbouring Ir)", "contact_hyperfine_field_T": null}}}, "ground_state": {"method": "r²SCAN", "program": "dft", "energy_above_hull_meV_per_atom": 60, "magnetic_order": "antiferromagnetic"}, "notes_on_the_results": {"notes": ["The parameters are for atoms at rest. Velocities are for the γ ray of 73 keV. The splitting has the sign of eQVzz, for the ground level's tabulated quadrupole moment Q of +751 mb (Stone, IAEA, INDC(NDS)-0833, 2021).", "At Ir the calculation gives a contact hyperfine field of size 46.9 T.", "By Löwdin's projections in the DFT code, Ir's d orbitals hold 7.98 electrons, and dxy + dx²−y² − (dxz + dyz)/2 − dz² is +0.11, with z along the axis of Vzz. These counts move charge from anions to cations, so they compare only between sites with like neighbours, and to about 0.03 electron. A positive imbalance makes Vzz more positive, but uneven p orbitals, which aren't counted, often outweigh it.", "The isomer shift is against Ir metal, from the density at the nucleus by a straight line that is fitted to the measured shifts of 7 sites. So few sites make the known error itself unsure, and five of them are complex ions, which we calculated in salts of our own choice."]}, "run_times": {"this_property": ["r²SCAN single point with electric field gradients (10 atoms, 3,080 k-points, spin-polarised): 1.8 min on 16 vCPUs (Intel Xeon).", "r²SCAN single point with electric field gradients on a coarser k-mesh as a check (10 atoms, 1,440 k-points, spin-polarised): 83 s on 16 vCPUs (Intel Xeon).", "r²SCAN single point (10 atoms, 672 k-points, spin-polarised): 63 s on 16 vCPUs (Intel Xeon).", "Together these used 67 vCPU-minutes."]}}